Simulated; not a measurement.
{"formula": "Sn5AsTe4", "space_group": "I4", "property": "Mössbauer parameters", "of": {"nucleus": "119Sn"}, "method": {"name": "r²SCAN+rVV10", "program": "dft", "known_error": "In our tests its isomer shifts missed 27 measured ones by 0.12 mm/s on average, and its splittings were typically a quarter off, and too large for tin(II)."}, "notes": ["The parameters are for atoms at rest. Velocities are for the γ ray of 23.87 keV. The splitting has the sign of eQVzz, for the excited level's tabulated quadrupole moment Q of −132 mb (Stone, IAEA, INDC(NDS)-0833, 2021). A site's number counts its element's sites in the structure's order.", "The isomer shift is against CaSnO₃ or SnO₂, from the density at the nucleus by a straight line that is fitted to the measured shifts of 27 sites. How well it ranks similar crystals hasn't been tested.", "Spin–orbit coupling is left out, which can move the gradients at and beside Sn and Te. In our tests it moved some heavy elements' by next to nothing, and Bi's in Bi₂Se₃ by over half."], "values": {"sites": {"Sn1": {"isomer_shift_mm_per_s": 3.13, "quadrupole_splitting_mm_per_s": 0.8, "Vzz_1e21_V_per_m2": -9.66, "asymmetry": 0, "Vzz_axis": "along c (towards a neighbouring As)"}, "Sn2": {"isomer_shift_mm_per_s": 3.25, "quadrupole_splitting_mm_per_s": 0.23, "Vzz_1e21_V_per_m2": -2.72, "asymmetry": 0.03, "Vzz_axis": "at right angles to c (towards a neighbouring As)"}}, "mean_isomer_shift_mm_per_s": 3.22}, "structure": {"cell": {"a": 9.792, "c": 6.248}, "sites": [["Sn", "2a", 0, 0, 0], ["Sn", "8c", 0.0955, 0.2787, 0.4648], ["As", "2a", 0, 0, 0.4471], ["Te", "8c", 0.0956, 0.3016, 0.9515]], "relaxed_in": "r²SCAN+rVV10", "starting_structure": "a calculated one from the Alexandria database"}, "ground_state": {"method": "r²SCAN+rVV10", "program": "dft", "energy_above_hull_meV_per_atom": 26, "magnetic_order": "none"}, "notes_on_the_results": {"notes": ["By Löwdin's projections, Sn1's valence shell holds 1.78 s and 2.05 p electrons, of which the p orbital along the axis of Vzz holds 0.72 electrons, and the two across it 0.67 each on average; Sn2's valence shell holds 1.81 s and 2.02 p electrons, of which the p orbital along the axis of Vzz holds 0.68 electrons, and the two across it 0.67 each on average. These counts move charge from anions to cations, so they compare only between sites with like neighbours, and to about 0.03 electron. In our tests an imbalance of under 0.2 electron followed the gradient poorly. In a few test crystals an s electron was worth about +3.6 mm/s of shift, and a p electron −0.4."]}, "run_times": {"this_property": ["r²SCAN+rVV10 single point with electric field gradients, 2 runs (10 atoms): 32 s (640 k-points) and 35 s (1,296 k-points) on 16 vCPUs (Intel Xeon).", "r²SCAN+rVV10 single point (10 atoms, 320 k-points): 24 s on 16 vCPUs (Intel Xeon).", "Together these used 24 vCPU-minutes."]}}